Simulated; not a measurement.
{"formula": "ZnSnSbAs", "space_group": "Cc", "property": "band gap", "method": {"name": "HSE06, without phonons or spin–orbit coupling, but for the values that name the coupling", "program": "dft"}, "notes": ["The change that spin–orbit coupling makes to the gap is from HSE06 made self-consistent with it.", "In our tests on 16 gaps under 4 eV, HSE06 with the coupling was 0.2 eV narrower than measured on average, and it can be 1 eV narrower in an ionic crystal.", "The remaining notes are on the crystal's structure and ground state.", "The ground state's two gaps alone don't show whether spin–orbit coupling has inverted the bands."], "caution": "Some of these results are doubtful; see the notes after them.", "structure": {"cell": {"a": 8.575, "b": 8.575, "c": 7.416, "beta": 125.16}, "sites": [["Zn", "4a", 0, 0.1394, 0], ["Sn", "4a", 0.0248, 0.3851, 0.5001], ["Sb", "4a", 0.1249, 0.1114, 0.7506], ["As", "4a", 0.1498, 0.3632, 0.2495]], "relaxed_in": "r²SCAN+rVV10", "starting_structure": "a calculated one from the Open Quantum Materials Database"}, "values": {"band_gap_eV": 0.51, "gap_type": "direct", "valence_top_at": "Γ", "conduction_bottom_at": "Γ", "least_direct_gap_eV": 0.51, "band_gap_with_spin_orbit_eV": 0.37, "least_direct_gap_with_spin_orbit_eV": 0.37}, "ground_state": {"method": "r²SCAN+rVV10", "program": "dft", "energy_above_hull_meV_per_atom": 12, "band_gap_eV": 0.18, "band_gap_with_spin_orbit_eV": 0.07, "magnetic_order": "none"}, "notes_on_the_results": {"notes": ["In so narrow a gap the coupling may have inverted the bands, which this calculation doesn't check."], "on_the_method": {"known_error": "In our tests on 27 semiconductors to which it gave under 1 eV, HSE06 missed the measured gap by 0.2 eV on average."}}, "run_times": {"this_property": ["HSE06 single point with band energies, 4 runs (8 atoms): from 61 s (45 k-points, bands at 3 k-points) to 2.0 min (75 k-points, bands at 3 k-points) on 16 vCPUs (AMD EPYC), summing to 5.7 min.", "HSE06+SOC single point (8 atoms, 45 k-points): 13 min on 16 vCPUs (Intel Xeon).", "HSE06+SOC single point with band energies, 3 runs (8 atoms, 45 k-points, bands at 5 k-points): 6.0 to 23 min each on 16 vCPUs, summing to 44 min.", "Together these used 17 vCPU-hours."]}}